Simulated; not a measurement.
{"formula": "Sr2MnHfSe5", "space_group": "Cmc2_1", "property": "magnetic ordering temperature, exchange couplings and magnons", "method": {"name": "r²SCAN linear response, with a classical Monte Carlo", "program": "The DFT code and UppASD 6.0.2"}, "notes": ["The spins are turned slightly, with all the electrons free to relax, and the energy is mapped on E = −Σ J e·e over pairs of unit vectors, so a positive J favours parallel spins.", "The magnons are from linear spin-wave theory without anisotropy.", "The Curie–Weiss temperature is much rougher than an ordering temperature, and can have the wrong sign where couplings compete.", "A coupling's neighbours are the number of such pairs that an atom of its first site has, on average.", "With the same couplings, quantum spins S would have mean-field and Curie–Weiss temperatures (S + 1)/S times as large as these classical ones.", "The values leave out spin–orbit coupling.", "The remaining notes are on the crystal's structure and ground state.", "Without a U, the gap in r²SCAN+rVV10 of a compound with moments on an open d shell can be several times too narrow.", "r²SCAN+rVV10 can choose the wrong magnetic order, or give one to a crystal that really has none."], "caution": "Some of these results are doubtful; see the notes after them.", "structure": {"cell": {"a": 4.048, "b": 17.795, "c": 12.902}, "sites": [["Sr", "4a", 0, 0.1047, 0], ["Sr", "4a", 0, 0.1262, 0.364], ["Mn", "4a", 0, 0.4401, 0.2342], ["Hf", "4a", 0, 0.211, 0.6542], ["Se", "4a", 0, 0.0618, 0.6225], ["Se", "4a", 0, 0.2808, 0.0139], ["Se", "4a", 0, 0.3016, 0.297], ["Se", "4a", 0, 0.3574, 0.6757], ["Se", "4a", 0, 0.5015, 0.4028]], "relaxed_in": "r²SCAN+rVV10", "starting_structure": "a calculated one from the Alexandria database"}, "values": {"neel_temperature_K": 31, "mean_field_temperature_K": 179, "curie_weiss_temperature_K": -184, "model_keeps_the_order": true, "magnon_bandwidth_meV": 19, "fastest_magnon_speed_km_per_s": 12, "slowest_magnon_speed_km_per_s": 0.26, "mean_spins_with_what_they_induce_μB": {"Mn": 4.92}, "chief_couplings": [{"pair": "Mn–Mn", "distance_Å": 4.05, "neighbours": 2, "spins": "opposed", "J_meV": -22.0}, {"pair": "Mn–Mn", "distance_Å": 7.91, "neighbours": 4, "spins": "opposed", "J_meV": -0.6}, {"pair": "Mn–Mn", "distance_Å": 9.12, "neighbours": 4, "spins": "half opposed", "J_meV": -0.4}]}, "ground_state": {"method": "r²SCAN+rVV10", "program": "dft", "energy_above_hull_meV_per_atom": 29, "magnetic_order": "antiferromagnetic"}, "notes_on_the_results": {"notes": ["In this calculation it is an insulator.", "All of one atom's couplings add up to: Mn +46.3 meV. In such a sum each counts as positive where it favours this order. The model fades them out between 7 and 14 Å, and each sum is of the faded ones, though the chief couplings are given whole. In the model, parallel spins lie 47 meV per spin above this order, with the structure held.", "This order isn't quite stable in the model, but cooling it in UppASD finds nothing that is lower by a thousandth of its energy.", "In one direction its order has next to no stiffness, since its layers or chains are hardly coupled or since couplings cancel, and a lone layer or chain of such spins never quite orders. So the Monte Carlo's figure is only an estimate: the temperature at which the order spreads across the finite sample that was simulated, or across one of its layers. Whether and where the real crystal orders would depend on its anisotropy and on quantum fluctuations, which are left out.", "The response is on a k-mesh of 45 points, with a smearing of 0.05 eV.", "For Cr, Mn, Fe and Ni, r²SCAN's couplings are usually too strong (judging by Alaei et al., arXiv:2504.15764). Classical spins order too low, which partly hides that in the temperature."]}, "run_times": {"this_property": ["r²SCAN single point (36 atoms, 20 k-points, spin-polarised, light settings): 44 s on 16 vCPUs (AMD EPYC).", "r²SCAN single point with exchange couplings (36 atoms, 45 k-points, spin-polarised): 4.1 min on 60 vCPUs (Intel Xeon).", "UppASD, classical Heisenberg Monte Carlo temperature scan with the model's ground state and spin waves (4 spins and 108 couplings per cell, supercells of some thousands of spins): 1.9 min on 2 vCPUs (AMD EPYC).", "UppASD, classical Heisenberg Monte Carlo temperature scan with the model's ground state and spin waves, repeated with runs 16 times as long (4 spins and 108 couplings per cell, supercells of some thousands of spins): 9.1 min on 4 vCPUs (AMD EPYC).", "Together these used 5.0 vCPU-hours."]}}